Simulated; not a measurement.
{"formula": "Ba4TeSeS2", "space_group": "P2/m", "property": "orbital make-up of the electronic states", "method": {"name": "r²SCAN+rVV10, with Löwdin's projections of the states", "program": "our DFT code", "known_error": "In our tests on 61 crystals, our DFT code and VASP agreed within 0.05 eV on a centre and 1 point on a share nine times in ten, but another choice of orbitals often changes a share by 10 to 60% of itself, and typically moves a centre by 0.1 eV, or by 0.3 for an early metal's d and 0.7 for a metal's p."}, "notes": ["Our DFT code projects the states on free atoms' orbitals, made orthogonal by Löwdin's method, and our own script averages over energy, so counts and shares are approximate.", "A shell's centre is the mean energy of the middle 80% of its filled states, over all its element's atoms, and its marks are the means around their 10% and 90% points. Its count includes its share of the bonds, so a formally empty shell has one too.", "Energies are from the valence-band top, and states are counted down to −17 eV. A shell may have gaps between its marks, so its centre is a mean and needn't be a level. Weight in a distant band can pull a mark far out, and the centre too.", "The shares of the highest filled and the lowest empty state are means over any states that are degenerate with them. Those within 0.3 eV can differ, since a flatter band nearby can outweigh that state.", "The rest of the states lies in shells that aren't named, such as most elements' outer s, or in no orbital, as between the atoms. Most metals' empty p shells aren't projected on, so their neighbours' counts and shares take in part of that weight.", "The empty d shell of Ba is projected on for the shares, and not for the counts.", "The d shell of Ba is wide enough to take in part of the neighbours' states, so its weight in the filled states can be too high.", "These states are calculated without spin–orbit coupling, which would split Ba 5p, Se 4p and Te 5p.", "The remaining notes are on the crystal's structure and ground state.", "The gap in r²SCAN+rVV10 is typically 20 to 30% too narrow, by our tests.", "With spin–orbit coupling a gap in r²SCAN+rVV10 is usually too narrow, so it needn't be nearer the real one than the gap without."], "values": {"filled_shells": {"Ba 5p": {"electrons_per_atom": 6.0, "centre_eV": -12.16, "lower_mark_eV": -12.7, "upper_mark_eV": -11.3}, "Te 5s": {"electrons_per_atom": 1.8, "centre_eV": -9.06, "lower_mark_eV": -10.7, "upper_mark_eV": -9.0}, "Te 5p": {"electrons_per_atom": 5.4, "centre_eV": -0.77, "lower_mark_eV": -1.7, "upper_mark_eV": -0.3}, "Se 4p": {"electrons_per_atom": 5.5, "centre_eV": -0.89, "lower_mark_eV": -1.6, "upper_mark_eV": -0.4}, "S 3p": {"electrons_per_atom": 5.5, "centre_eV": -1.29, "lower_mark_eV": -1.9, "upper_mark_eV": -0.7}}, "shares_within_0.3_eV_of_the_valence_band_top_percent": {"Te 5p": 56, "Se 4p": 16, "S 3p": 15, "Ba 5d": 11, "the rest": 3}, "shares_within_0.3_eV_of_the_conduction_band_bottom_percent": {"Ba 5d": 95, "S 3p": 1, "Te 5p": 1, "Se 4p": 1, "the rest": 3}, "shares_of_the_highest_filled_state_percent": {"Te 5p": 65, "S 3p": 19, "Se 4p": 10, "Ba 5d": 4, "the rest": 3}, "shares_of_the_lowest_empty_state_percent": {"Ba 5d": 98, "the rest": 2}}, "structure": {"cell": {"a": 8.081, "b": 4.663, "c": 8.099, "beta": 109.42}, "sites": [["Ba", "2m", 0.2521, 0, 0.7372], ["Ba", "2n", 0.2626, 0.5, 0.2683], ["Te", "1a", 0, 0, 0], ["Se", "1e", 0.5, 0.5, 0], ["S", "1f", 0, 0.5, 0.5], ["S", "1g", 0.5, 0, 0.5]], "relaxed_in": "r²SCAN+rVV10", "starting_structure": "a calculated one from the Alexandria database"}, "ground_state": {"method": "r²SCAN+rVV10", "program": "our DFT code", "energy_above_hull_meV_per_atom": 29, "magnetic_order": "none"}, "notes_on_the_results": {"notes": ["The highest energy at which Ba 5p holds most of the states is −11.95 eV, and the next band begins 0.85 eV above that."]}, "run_times": {"this_property": ["Our DFT code, r²SCAN+rVV10 single point with density of states, 2 runs (8 atoms, 96 k-points, 768-point k-mesh for the density of states): 33 to 34 s each on 16 vCPUs (AMD EPYC).", "Of these, the runs added for the analysis of the shells (methods run: r²SCAN+rVV10) used 8.8 vCPU-minutes.", "Of these, the runs added for the analysis of the band edges (methods run: r²SCAN+rVV10) used 9.1 vCPU-minutes.", "A calculation may also rest on runs that weren't added for it."]}}